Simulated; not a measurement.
{"formula": "FeRu4Ir3", "space_group": "Pmn2_1", "property": "magnetic ground state among collinear orders", "method": {"name": "r²SCAN", "program": "dft", "known_error": "On metals of V to Ni other than oxides and halides in our tests, it told rightly whether a magnet has a net moment or is an antiferromagnet in 82 of 96, made strong magnets' net moments 14% too large on average, and gave moments to 13 of 22 that have no magnetic order. Its competing phases and elements may have used any of our builds. Put on one zero, their energies agreed within 0.13 meV per atom in nine of ten, but about one magnetic run in fifty ended in another state."}, "notes": ["The moments are spins alone, and a site's is that within a sphere whose radius is about 0.4 of its atom's shortest bond.", "A label such as Ru1 counts that element's sites, in the structure's order.", "The values with spin–orbit coupling rest on a further run, with no atom moved and the spins started along c. All the others leave it out.", "r²SCAN puts the magnetic metals Cr, Fe and Co too low in energy beside many of their compounds, so one that has been made can seem unstable, most of all where that element is among its competing phases.", "Plain r²SCAN's moments in the antiferromagnetic metals that we tested were about right where the measured ones are large, but 1 to 2 μB too high where those are about 2 μB or less. Plain r²SCAN also gives moments, small or large, to many metals that have no magnetic order."], "caution": "Some of these results are doubtful; see the notes after them.", "structure": {"cell": {"a": 8.593, "b": 5.413, "c": 4.683}, "sites": [["Fe", "2a", 0, 0.1261, 0], ["Ru", "2a", 0, 0.3727, 0.5], ["Ru", "2a", 0, 0.8733, 0.4967], ["Ru", "4b", 0.251, 0.3755, 0.8332], ["Ir", "2a", 0, 0.6222, 0.0025], ["Ir", "4b", 0.2504, 0.1231, 0.3331]], "relaxed_in": "r²SCAN", "starting_structure": "a calculated one from the Alexandria database"}, "values": {"magnetic_order": "antiferromagnetic", "kind_of_order_is_decided_in_this_method": true, "net_moment_μB_per_formula_unit": 0.0, "site_moments_μB": {"Fe": [3.11, -3.11], "Ru1": [0.05, -0.05], "Ru2": [0.1, -0.1], "Ir1": [0.03, -0.03]}, "with_spin_orbit": {"sizes_of_spin_moments_μB": {"Fe": 3.09}}, "without_it_on_the_same_k_points": {"sizes_of_spin_moments_μB": {"Fe": 3.11}}, "list_of_orders": [{"order": "the ground state's order (spins opposed in none of the Fe–Fe pairs at 4.68 Å, all at 5.08 Å and all at 5.42 Å)", "energy_meV_per_magnetic_atom": -81}, {"order": "spins opposed in none of the Fe–Fe pairs at 4.68 Å, none at 5.08 Å and all at 5.42 Å", "energy_meV_per_magnetic_atom": -67}, {"order": "spins opposed in none of the Fe–Fe pairs at 4.68 Å, half at 5.08 Å and all at 5.42 Å", "energy_meV_per_magnetic_atom": -60}, {"order": "spins opposed in none of the Fe–Fe pairs at 4.68 Å, all at 5.08 Å and none at 5.42 Å", "energy_meV_per_magnetic_atom": -41}, {"order": "spins opposed in all of the Fe–Fe pairs at 4.68 Å, half at 5.08 Å and all at 5.42 Å", "energy_meV_per_magnetic_atom": -38}, {"order": "parallel spins", "energy_meV_per_magnetic_atom": 0}]}, "ground_state": {"method": "r²SCAN", "program": "dft", "energy_above_hull_meV_per_atom": 39}, "notes_on_the_results": {"notes": ["By their coarse meshes of k-points, the list's energies can be several meV off.", "Spins are parallel out to 4.68 Å, and opposed in all of the Fe–Fe pairs at 5.08 Å and in all at 5.41 Å. The spins form (010) layers 1.4 to 4.0 Å apart, two up and two down.", "This is the lowest state found from nine collinear starts. The list's distances and energies, per Fe, are from rougher runs with fewer k-points, on the structure relaxed from parallel spins. With the two compared states relaxed and with the full k-points, this state lies 86 meV per Fe below parallel spins. The list leaves out further states, from −8.0 up."]}}